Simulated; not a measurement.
{"formula": "Nb2Ru3Ga", "space_group": "Cmmm", "property": "plasma frequency and Fermi velocity", "method": {"name": "r²SCAN", "program": "The DFT code and BoltzTraP2 26.3.1", "known_error": "In our tests on 28 metals, its plasma frequencies missed the measured ones by 13% in the median and were mostly too high, most of all in the magnets Fe and FeSn, at 1.7 and 2.6 times the measured."}, "notes": ["BoltzTraP2 interpolated the bands from 908 irreducible k-points. The sums over the Fermi surface are at 300 K, without spin–orbit coupling. The plasma frequency is Drude's, unscreened. All electrons are taken to have one mean free path λ, which isn't calculated. Correlations that make electrons heavier are left out."], "values": {"plasma_frequency_eV": 3.47, "rms_fermi_velocity_1e5_m_per_s": 3.29, "resistivity_times_mean_free_path_1e-16_ohm_m2": 15.2, "lowest_plasma_frequency_eV": 1.72, "highest_plasma_frequency_eV": 4.51, "resistivity_times_mean_free_path_along_best_axis_1e-16_ohm_m2": 9.12, "resistivity_times_mean_free_path_along_worst_axis_1e-16_ohm_m2": 48.2}, "structure": {"cell": {"a": 4.336, "b": 13.146, "c": 3.158}, "sites": [["Nb", "4i", 0, 0.3365, 0], ["Ru", "2c", 0.5, 0, 0.5], ["Ru", "4j", 0, 0.1653, 0.5], ["Ga", "2a", 0, 0, 0]], "relaxed_in": "r²SCAN", "starting_structure": "a calculated one from the Alexandria database"}, "ground_state": {"method": "r²SCAN", "program": "dft", "energy_above_hull_meV_per_atom": 99, "magnetic_order": "none"}, "notes_on_the_results": {"notes": ["The plasma frequency is 4.51 eV along c, 3.59 along a and 1.72 along b, with a root mean square of 3.47. On their own k-mesh, these sums have 0.64 states per eV and atom at the Fermi level.", "The resistivity times λ is 9.12 × 10⁻¹⁶ Ω m² along c, 14.8 along a and 48.2 along b, with a harmonic mean of 15.2."]}, "run_times": {"this_property": ["r²SCAN single point with band energies, 3 runs (6 atoms, 486 k-points): from 34 s (bands at 152 k-points) to 46 s (bands at 320 k-points) on 4 vCPUs (Intel Xeon), summing to 1.9 min.", "r²SCAN single point with band energies, 2 runs (6 atoms, 486 k-points): 12 s (bands at 908 k-points) and 13 s (bands at 375 k-points) on 16 vCPUs (Intel Xeon).", "BoltzTraP2, band interpolation and Boltzmann transport, 3 runs (6 atoms, 7 bands): from 4 s (152 irreducible k-points) to 6 s (908 irreducible k-points) on 4 vCPUs (AMD EPYC), summing to 14 s.", "Together these used 15 vCPU-minutes."]}}